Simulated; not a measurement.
{"formula": "YNiGe3", "space_group": "Cmmm", "property": "the elastic constants, and the bulk, shear and Young's moduli, in a hybrid", "method": {"name": "small strains in a hybrid, starting from the crystal as relaxed in r²SCAN0", "program": "dft", "run_in": "r²SCAN0", "as_run": ["The DFT code strained the relaxed crystal in r²SCAN0. Its stresses are corrected for a coarse k-mesh by runs of r²SCAN. r²SCAN has next to no gap there, so a second coarse mesh checks that correction. With unscreened exchange a metal's shear constants may be further off."], "in_general": "The crystal is strained slightly along each independent direction, in the hybrid that relaxed it and its own magnetic order. Each cell's atoms are relaxed on a coarse k-mesh, and r²SCAN's change of stress on a fine one corrects for that, except in a magnetic or correlated insulator, or where a strain nearly closes r²SCAN's gap. The moduli are Hill's means at 0 K. The DFT code relaxes the crystal and each strained cell's atoms, and gives the stresses. Our own scripts combine them and fit the constants.", "caveats": ["Those differ slightly, which adds to the error of any difference between the runs, and can by itself fail a check."]}, "notes": ["The DFT code strained the relaxed crystal in r²SCAN0. Its stresses are corrected for a coarse k-mesh by runs of r²SCAN. r²SCAN has next to no gap there, so a second coarse mesh checks that correction. With unscreened exchange a metal's shear constants may be further off."], "caution": "Some of these results are doubtful; see the notes after them.", "values": {"bulk_modulus_in_GPa": 117, "shear_modulus_in_GPa": 77, "Young's_modulus_in_GPa": 190}, "structure": {"cell": {"a": 4.029, "b": 21.381, "c": 4.063}, "sites": [["Y", "4i", 0, 0.1679, 0], ["Ni", "4j", 0, 0.3904, 0.5], ["Ge", "4i", 0, 0.4429, 0], ["Ge", "4j", 0, 0.0569, 0.5], ["Ge", "4j", 0, 0.2839, 0.5]], "relaxed_in": "r²SCAN0", "starting_structure": "a calculated one from the Materials Project"}, "notes_on_the_results": {"notes": ["Elastic constants in GPa (atoms relaxed under strains of about 2%, x along a and y in the plane of a and b): C₁₁ = 230, C₁₂ = 69.7, C₁₃ = 46.6, C₂₂ = 295, C₂₃ = 52.5, C₃₃ = 207, C₄₄ = 51.4, C₅₅ = 72.9, C₆₆ = 85.6.", "A polycrystal, by Hill's mean: bulk modulus 117 GPa, shear modulus 77.3 GPa, Young's modulus 190 GPa, Poisson's ratio 0.23.", "A strain moves atoms by up to 0.13 Å, so a constant may depend on the strain's size.", "With 100 k-points on the coarse mesh in place of 72, the bulk and shear moduli are 117 and 76.1 GPa, and single strains' stiffnesses move by up to 6%.", "Held at r²SCAN0's lattice and not its own, and with its atoms relaxed, r²SCAN gives a bulk modulus of 117 GPa and a shear modulus of 72.9 GPa."], "on_the_method": {"caveats": ["With 100 k-points on the coarse mesh in place of 72, the bulk and shear moduli are 117 and 76.1 GPa, and single strains' stiffnesses move by up to 6%."]}}, "run_times": {"this_calculation": ["r²SCAN relaxation in a fixed cell for the elastic constants, 7 runs (10 atoms, 14×14×14 k-mesh): from 2.0 min to 9.9 min (both of those: 5 steps) on 16 vCPUs, summing to 40 min.", "r²SCAN0 relaxation in a fixed cell for the elastic constants, 6 runs (10 atoms, 72 k-points): from 4.5 min (4 steps) to 12 min (7 steps) on 16 vCPUs, summing to 56 min.", "r²SCAN single point for the elastic constants, 12 runs (10 atoms): from 8 s (72 k-points) to 14 s (100 k-points) on 4 vCPUs (AMD EPYC), summing to 2.2 min.", "r²SCAN single point for the elastic constants, 6 runs (10 atoms, 14×14×14 k-mesh): 37 to 79 s each on 16 vCPUs, summing to 6.0 min.", "r²SCAN0 single point for the elastic constants, 6 runs (10 atoms, 100 k-points): 76 s to 2.4 min each on 16 vCPUs, summing to 11 min.", "Together these used 30 vCPU-hours."]}}